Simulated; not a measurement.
{"formula": "Pr6CoBr10", "space_group": "P-1", "property": "Bader charges", "method": {"name": "r²SCAN+rVV10, with Bader's analysis of the density", "program": "our DFT code", "known_error": "In our tests on ten compounds of lanthanides with 4f in the core, our DFT code's charge on the lanthanide was 0.03 to 0.08 e higher than VASP's, and no other element's differed by more."}, "notes": ["Sites are numbered by element in the order of the structure's list, and are given only where an element's atoms differ by 0.05 e or more.", "A Bader charge is not an oxidation state: in a salt it's usually smaller, and in an alloy it also counts how the atoms share the space.", "Our own script averages the atoms' charges, and gives any maximum of the density on a bond between two like atoms of a non-metal or metalloid to those atoms.", "The remaining notes are on the crystal's structure and ground state.", "Pr is calculated as trivalent, with its 4f electrons held in the core, so their moment and levels are left out. Its PAW file is pslibrary's, regenerated with an added f projector that was set by agreement with VASP.", "Without a U, the gap in r²SCAN+rVV10 of a compound with moments on an open d shell can be several times too narrow.", "r²SCAN+rVV10 can choose the wrong magnetic order, or give one to a crystal that really has none."], "caution": "Some of these results are doubtful; see the notes after them.", "structure": {"cell": {"a": 7.563, "b": 9.418, "c": 9.277, "alpha": 109.71, "beta": 107.2, "gamma": 97.54}, "sites": [["Pr", "2i", 0.0221, 0.9064, 0.704], ["Pr", "2i", 0.1259, 0.7475, 0.044], ["Pr", "2i", 0.3773, 0.1899, 0.1502], ["Co", "1a", 0, 0, 0], ["Br", "2i", 0.092, 0.8232, 0.3716], ["Br", "2i", 0.1868, 0.6346, 0.7243], ["Br", "2i", 0.2695, 0.4601, 0.0822], ["Br", "2i", 0.377, 0.2802, 0.481], ["Br", "2i", 0.4466, 0.084, 0.8196]], "relaxed_in": "r²SCAN+rVV10", "starting_structure": "a calculated one from the Materials Project"}, "values": {"mean_charges_e": null}, "ground_state": {"method": "r²SCAN+rVV10", "program": "our DFT code", "energy_above_hull_meV_per_atom": 0, "magnetic_order_without_4f_moments": "antiferromagnetic"}, "notes_on_the_results": {"notes": ["A run for this analysis departs from the ground state's: a moment differs by 1.34 μB. So one of the two isn't converged, or they are in different states. For that reason its figures, which follow, don't count as the crystal's values.", "Bader charges, in e, as each element's mean: Pr +1.63, Co −2.33 and Br −0.74.", "Where an element's atoms differ, their charges by site are: Pr1 +1.57, Pr2 +1.65, Pr3 +1.66, Br1 −0.75, Br2 −0.74, Br3 −0.75, Br4 −0.71 and Br5 −0.77.", "The atoms' regions have mean volumes, in Å³, of: Pr 22.5, Co 30.4 and Br 40.0.", "The remaining notes are on the crystal's structure and ground state.", "The spins lie 7.6 Å or more apart and hardly couple, so they would be paramagnetic at all but the lowest temperatures."]}, "run_times": {"this_property": ["Our DFT code, r²SCAN+rVV10 single point with Bader charges (34 atoms, 48 k-points, spin-polarised): 5.8 min on 16 vCPUs (AMD EPYC)."]}}